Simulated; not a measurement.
{"formula": "K3Na3MnCl8", "space_group": "R-3m", "property": "band gap", "method": {"name": "HSE06, without phonons or spin–orbit coupling", "program": "dft"}, "notes": ["Excitations within a partly filled d shell can absorb light far below this gap.", "Coordinates of k are in the reciprocal axes of the conventional cell.", "The remaining notes are on the crystal's structure and ground state.", "r²SCAN+U+rVV10 can choose the wrong magnetic order, or give one to a crystal that really has none."], "caution": "The crystal's structure or ground state is in some doubt; see the notes after the results.", "values": {"band_gap_eV": 5.28, "gap_type": "direct", "valence_top_at": "Γ", "conduction_bottom_at": "Γ", "least_direct_gap_eV": 5.28, "sizes_of_the_largest_moments_within_atomic_spheres_μB": {"Mn": 4.54}}, "structure": {"cell": {"a": 8.059, "c": 21.233}, "sites": [["K", "9d", 0.5, 0, 0.5], ["Na", "9e", 0.5, 0, 0], ["Mn", "3a", 0, 0, 0], ["Cl", "6c", 0, 0, 0.2602], ["Cl", "18h", 0.1532, 0.8468, 0.0678]], "relaxed_in": "r²SCAN+U+rVV10 (U = 1.7 eV on Mn)", "starting_structure": "a calculated one from the Alexandria database"}, "ground_state": {"method": "r²SCAN+U+rVV10", "program": "dft", "energy_above_hull_meV_per_atom": 34, "band_gap_eV": 4.49, "magnetic_order": "ferromagnetic", "kind_of_order_is_decided_in_this_method": false}, "notes_on_the_results": {"notes": ["Both edges belong to the majority spin.", "The valence bands are as high at the zone-boundary point k = (0, 0.5, 1), to within 0.01 eV.", "The remaining notes are on the crystal's structure and ground state.", "The magnetic order is undecided, since the lowest states are too close to rank with confidence. The spins lie 8.1 Å or more apart and hardly couple, so they would be paramagnetic at all but the lowest temperatures.", "The gap depends on the order: in r²SCAN+U+rVV10 and on the same k-points, another state, with opposed spins and no net moment, has a gap that is 0.14 eV wider."], "on_the_method": {"known_error": "We have no test on such salts of divalent manganese, and in our tests on ten ionic halides without moments, to which it gave 4 to 6 eV, HSE06 was 1.1 to 2.6 eV narrower than the measured band gap."}}, "run_times": {"this_property": ["HSE06 single point with band energies (15 atoms, 16 k-points, bands at 2 k-points, spin-polarised): 28 s on 16 vCPUs (Intel Xeon)."]}}